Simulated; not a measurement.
{"series": "A free film of polar orthorhombic (Pca2₁) HfO2 with (001) faces, 4 layers of cations thick, at its crystal's own lattice, with both faces ended alike", "what_changes": "the ending", "about": "These values are gathered from the members' own records, and the series may have further members that aren't given here. A pair of members is compared in the methods that have both. The methods disagree on it if two put it in opposite orders, each by more than any stated margin, and it's otherwise too close to tell if one is within that margin. Signs are counted likewise. A percentage is null where the mean size is within the margin. Agreement between methods doesn't show that they're right.", "quantities": [{"quantity": "the film's gap, in eV", "methods_and_checks": [{"for": ["bare"], "about": "Single points, in VASP unless another code is named, on r²SCAN+rVV10 structures that the learned potential PET-MAD searched, at 0 K with static nuclei. One-shot HSE06 is HSE06's energy and levels on r²SCAN+rVV10's orbitals, without self-consistency. The crystals' ionisation energies in HSE06, one-shot or self-consistent, against 9 from photoemission on oxides and GaN: 7% off on average (our mark is 10%), and 3 are too large in size; the changes between them are 71% off (mark 50%), and 24 of 27 go the right way. This missed our marks. A search with twice the effort, from another seed, found a lower form, by over 0.02 J/m², in 0 of 40 bare films that keep their phase. The largest gain was 0.00 J/m², or 0% of their mean surface energy. The records give the forms so found, but a film with no such start may have missed as much. One-shot gaps are wider than self-consistent ones by 10% in TiO2, 32% in CeO2, and within 5% of them in our other compounds that had both."}, {"for": ["2 × (H2O taken up) on each face"], "about": "Single points, in VASP unless another code is named, on r²SCAN+rVV10 structures that the learned potential PET-MAD searched, at 0 K with static nuclei. One-shot HSE06 is HSE06's energy and levels on r²SCAN+rVV10's orbitals, without self-consistency. The crystals' ionisation energies in HSE06, one-shot or self-consistent, against 9 from photoemission on oxides and GaN: 7% off on average (our mark is 10%), and 3 are too large in size; the changes between them are 71% off (mark 50%), and 24 of 27 go the right way. This missed our marks. A search with twice the effort, from another seed, found a lower form, by over 0.02 J/m², in 3 of 34 films with an ending or moved ions that keep their phase. The largest gain was 0.09 J/m², or 8% of their mean surface energy. The records give the forms so found, but a film with no such start may have missed as much. With hydrogen on the faces, the levels depend on which of several nearly tied arrangements is lowest. In 33 of our first 94 watered films with several forms, those within 0.1 eV of each other differed by over 0.5 eV in the vacuum's step, and by up to 1.9 eV, or 30% of an ionisation energy. One-shot gaps are wider than self-consistent ones by 10% in TiO2, 32% in CeO2, and within 5% of them in our other compounds that had both."}, {"for": ["2 × (O replaced by 2 F) on each face"], "about": "Single points, in VASP unless another code is named, on r²SCAN+rVV10 structures that the learned potential PET-MAD searched, at 0 K with static nuclei. One-shot HSE06 is HSE06's energy and levels on r²SCAN+rVV10's orbitals, without self-consistency. The crystals' ionisation energies in HSE06, one-shot or self-consistent, against 9 from photoemission on oxides and GaN: 7% off on average (our mark is 10%), and 3 are too large in size; the changes between them are 71% off (mark 50%), and 24 of 27 go the right way. This missed our marks. A search with twice the effort, from another seed, found a lower form, by over 0.02 J/m², in 3 of 34 films with an ending or moved ions that keep their phase. The largest gain was 0.09 J/m², or 8% of their mean surface energy. The records give the forms so found, but a film with no such start may have missed as much. One-shot gaps are wider than self-consistent ones by 10% in TiO2, 32% in CeO2, and within 5% of them in our other compounds that had both."}], "members": [{"member": "bare", "note": "It has left its phase, as it was cut, and its middle fits the non-polar orthorhombic (Pbcn) crystal.", "r²SCAN+rVV10": 4.5, "one-shot HSE06": 5.76, "HSE06": 5.63}, {"member": "2 × (H2O taken up) on each face", "note": "A film that we count as having left this phase is 0.20 J/m² lower in r²SCAN+rVV10. Its faces have over 11 μC/cm² of uncancelled charge. Any faces with which it leaves its phase are passed over, so its faces needn't be those that it has at other thicknesses.", "r²SCAN+rVV10": 3.59, "one-shot HSE06": 4.36, "HSE06": 4.22}, {"member": "2 × (O replaced by 2 F) on each face", "note": "It has left its phase, as it was cut.", "r²SCAN+rVV10": 4.93, "one-shot HSE06": 6.17, "HSE06": 6.08}], "agreement": {"margin": 0.05, "all methods": {"on_each_member's_sign": {"agree": 3, "disagree": 0}, "on_each_pair's_order": {"agree": 3, "disagree": 0}}, "one-shot HSE06 against r²SCAN+rVV10": {"on_each_member's_sign": {"agree": 3, "disagree": 0}, "on_each_pair's_order": {"agree": 3, "disagree": 0}, "mean_difference": 1.09, "mean_absolute_difference_as_percent_of_the_mean_size": 25.1, "mean_absolute_difference_in_changes_between_members_as_percent_of_their_mean_size": 36.6}, "HSE06 against r²SCAN+rVV10": {"on_each_member's_sign": {"agree": 3, "disagree": 0}, "on_each_pair's_order": {"agree": 3, "disagree": 0}, "mean_difference": 0.97, "mean_absolute_difference_as_percent_of_the_mean_size": 22.4, "mean_absolute_difference_in_changes_between_members_as_percent_of_their_mean_size": 38.8}}}, {"quantity": "the vacuum's level beside the polarisation's negative face, over that beside its positive one, in eV", "methods_and_checks": [{"for": ["bare"], "about": "Single points, in VASP unless another code is named, on r²SCAN+rVV10 structures that the learned potential PET-MAD searched, at 0 K with static nuclei. One-shot HSE06 is HSE06's energy and levels on r²SCAN+rVV10's orbitals, without self-consistency. It hasn't been checked against measurements. A search with twice the effort, from another seed, found a lower form, by over 0.02 J/m², in 0 of 40 bare films that keep their phase. The largest gain was 0.00 J/m², or 0% of their mean surface energy. The records give the forms so found, but a film with no such start may have missed as much."}, {"for": ["2 × (H2O taken up) on each face"], "about": "Single points, in VASP unless another code is named, on r²SCAN+rVV10 structures that the learned potential PET-MAD searched, at 0 K with static nuclei. One-shot HSE06 is HSE06's energy and levels on r²SCAN+rVV10's orbitals, without self-consistency. It hasn't been checked against measurements. A search with twice the effort, from another seed, found a lower form, by over 0.02 J/m², in 3 of 34 films with an ending or moved ions that keep their phase. The largest gain was 0.09 J/m², or 8% of their mean surface energy. The records give the forms so found, but a film with no such start may have missed as much. With hydrogen on the faces, the levels depend on which of several nearly tied arrangements is lowest. In 33 of our first 94 watered films with several forms, those within 0.1 eV of each other differed by over 0.5 eV in the vacuum's step, and by up to 1.9 eV, or 30% of an ionisation energy."}, {"for": ["2 × (O replaced by 2 F) on each face"], "about": "Single points, in VASP unless another code is named, on r²SCAN+rVV10 structures that the learned potential PET-MAD searched, at 0 K with static nuclei. One-shot HSE06 is HSE06's energy and levels on r²SCAN+rVV10's orbitals, without self-consistency. It hasn't been checked against measurements. A search with twice the effort, from another seed, found a lower form, by over 0.02 J/m², in 3 of 34 films with an ending or moved ions that keep their phase. The largest gain was 0.09 J/m², or 8% of their mean surface energy. The records give the forms so found, but a film with no such start may have missed as much."}], "members": [{"member": "bare", "note": "It has left its phase, as it was cut, and its middle fits the non-polar orthorhombic (Pbcn) crystal.", "r²SCAN+rVV10": 0.0, "r²SCAN": 0.0, "PBEsol": 0.0, "LDA": 0.0}, {"member": "2 × (H2O taken up) on each face", "note": "A film that we count as having left this phase is 0.20 J/m² lower in r²SCAN+rVV10. Its faces have over 11 μC/cm² of uncancelled charge. Any faces with which it leaves its phase are passed over, so its faces needn't be those that it has at other thicknesses.", "r²SCAN+rVV10": 0.72, "r²SCAN": 0.72, "PBEsol": 0.6, "LDA": 0.58}, {"member": "2 × (O replaced by 2 F) on each face", "note": "It has left its phase, as it was cut.", "r²SCAN+rVV10": 0.0, "r²SCAN": 0.0, "PBEsol": 0.0, "LDA": 0.0}], "agreement": {"margin": 0.05, "all methods": {"on_each_member's_sign": {"agree": 1, "disagree": 0, "too_close_to_tell": 2}, "on_each_pair's_order": {"agree": 2, "disagree": 0, "too_close_to_tell": 1}}, "r²SCAN against r²SCAN+rVV10": {"on_each_member's_sign": {"agree": 1, "disagree": 0, "too_close_to_tell": 2}, "on_each_pair's_order": {"agree": 2, "disagree": 0, "too_close_to_tell": 1}, "mean_difference": 0.0, "mean_absolute_difference_as_percent_of_the_mean_size": 0.0, "mean_absolute_difference_in_changes_between_members_as_percent_of_their_mean_size": 0.0}, "PBEsol against r²SCAN+rVV10": {"on_each_member's_sign": {"agree": 1, "disagree": 0, "too_close_to_tell": 2}, "on_each_pair's_order": {"agree": 2, "disagree": 0, "too_close_to_tell": 1}, "mean_difference": -0.04, "mean_absolute_difference_as_percent_of_the_mean_size": 16.7, "mean_absolute_difference_in_changes_between_members_as_percent_of_their_mean_size": 16.7}, "LDA against r²SCAN+rVV10": {"on_each_member's_sign": {"agree": 1, "disagree": 0, "too_close_to_tell": 2}, "on_each_pair's_order": {"agree": 2, "disagree": 0, "too_close_to_tell": 1}, "mean_difference": -0.0467, "mean_absolute_difference_as_percent_of_the_mean_size": 19.4, "mean_absolute_difference_in_changes_between_members_as_percent_of_their_mean_size": 19.4}}}]}